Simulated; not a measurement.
{"formula": "Cu2NiMn3O8", "space_group": "R-3m", "property": "magnetic moments under pressure", "method": {"name": "r²SCAN+U (U = 2.4 eV on Ni and 1.7 eV on Mn), from cells of slightly less and more volume with the shape and atoms relaxed, at 0 K", "program": "dft", "known_error": "In our tests of r²SCAN on three strongly magnetic metals, the net moment's fall with pressure was within 12% of the measured one in two of them, but three times too small in YFe₂, and in 29 crystals whose d ln m/d ln V was 1 or more, another meta-GGA found no magnetic order in half, and typically differed by a factor of two in the rest."}, "notes": ["The remaining notes are on the crystal's structure and ground state.", "r²SCAN binds monovalent Cu in oxides too weakly against divalent Cu and the metal, by about 0.1 eV for each Cu atom in our test against measurement. So it makes Cu₂O unstable against CuO and Cu, though the real one is stable.", "r²SCAN+U can choose the wrong magnetic order, or give one to a crystal that really has none."], "caution": "The crystal's structure or ground state is in some doubt; see the notes after the results.", "values": {"log_moment_slope_with_log_volume": 0.92, "hydrostatic_bulk_modulus_GPa": 172}, "structure": {"cell": {"a": 5.85, "c": 14.414}, "sites": [["Cu", "6c", 0, 0, 0.3765], ["Ni", "3a", 0, 0, 0], ["Mn", "9d", 0.5, 0, 0.5], ["O", "6c", 0, 0, 0.24], ["O", "18h", 0.1517, 0.8483, 0.0938]], "relaxed_in": "r²SCAN+U (U = 2.4 eV on Ni and 1.7 eV on Mn)", "starting_structure": "a calculated one from the Materials Project"}, "ground_state": {"method": "r²SCAN+U", "program": "dft", "energy_above_hull_meV_per_atom": 12, "magnetic_order": "ferrimagnetic"}, "notes_on_the_results": {"notes": ["With 2% less and more volume (steps of 0.02 in ln V), and the shape and atoms relaxed, in the same magnetic order, the pressure changes by +3.60 and −3.30 GPa, which is a bulk modulus of 172 GPa. Each 1% of volume changes a by 0.35% and c by 0.29%.", "The integral of the spin density's size, which is 0.99 μB per atom, changes by −1.87% when squeezed and by +1.81% when stretched, so d ln m/d ln V is 0.92. The net moment doesn't change.", "The remaining notes are on the crystal's structure and ground state.", "The crystal comes out as a metal with its U, which suits insulators: a U favours moments, and an order of charges or orbitals that would open a gap can be missed."]}, "run_times": {"this_property": ["r²SCAN+U relaxation in a fixed cell, 5 runs (14 atoms, 9×9×9 k-mesh, spin-polarised): from 19 s (1 step) to 42 s (4 steps) on 16 vCPUs (AMD EPYC), summing to 2.6 min."]}}